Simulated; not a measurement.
{"formula": "Cs2SO4", "space_group": "Pnma", "property": "relaxed structure and ground state", "method": {"name": "r²SCAN+D3", "program": "dft", "in_general": "The crystal is relaxed with density functional theory in a plane-wave PAW code, using r²SCAN+D3, with spin. That is r²SCAN, a meta-GGA functional, with the D3(BJ) correction for dispersion forces. DFT starts from a learned potential's guess (PET-MAD or PET-OMat) where that lies near the starting structure, and from the starting structure too where the guess goes far. A few collinear magnetic orders are tried wherever a moment survives, and the relaxation keeps the starting symmetry unless such an order lowers it. All this is at 0 K, for perfectly ordered crystals, without zero-point energy, spin–orbit coupling or a Hubbard U. D3 adds an attraction between pairs of atoms, whose strength goes by their elements and their numbers of neighbours. It is used with Becke–Johnson damping and without its three-body term. D4 has one, but its pair terms differ too, since they depend on charges and have other fitted numbers. In the binding between layers, chains or molecules, that difference outweighed the triples in about half of 38 crystals that we compared. For some elements the pairs' strength can change abruptly with the number of neighbours, which put steps of up to 75 meV per atom in the energies of their measured crystals as we scaled the cells. Such steps turned up with Cr, Mn, Fe, Co, Ni, Ge, Mo, Tc, Ru, Pd, In, Sn, W, Re, Tl and Pb, though seldom with some of them."}, "structure": {"cell": {"a": 8.205, "b": 6.224, "c": 10.891}, "sites": [["Cs", "4c", 0.0131, 0.25, 0.1987], ["Cs", "4c", 0.3255, 0.25, 0.9083], ["S", "4c", 0.2583, 0.25, 0.5827], ["O", "4c", 0.2021, 0.25, 0.4527], ["O", "4c", 0.4387, 0.25, 0.5884], ["O", "8d", 0.1937, 0.0551, 0.645]], "relaxed_in": "r²SCAN+D3", "starting_structure": "a measured one from the Crystallography Open Database", "before_relaxation": {"space_group": "Pnma", "cell": {"a": 8.239, "b": 6.256, "c": 10.937}, "sites": [["Cs", "4c", 0.0112, 0.25, 0.2015], ["Cs", "4c", 0.323, 0.25, 0.9094], ["S", "4c", 0.2594, 0.25, 0.5827], ["O", "4c", 0.2023, 0.25, 0.4546], ["O", "4c", 0.4374, 0.25, 0.5867], ["O", "8d", 0.1961, 0.0576, 0.6446]]}}, "values": {"volume_Å3_per_atom": 19.87, "density_g_per_cm3": 4.32, "formation_energy_eV_per_atom": -2.087, "band_gap_eV": 6.17, "least_direct_gap_eV": 6.19, "magnetic_order": "none"}, "measured": ["Measured at an unlisted temperature: a = 8.239 Å, b = 6.256 Å and c = 10.937 Å (Weber et al., Journal of Physics: Condensed Matter 1, 8543, 1989; COD 1530987). The relaxed volume is 1.3% smaller. In the measured cell, the relaxed fractional coordinates put every atom within 0.04 Å of its measured place."], "notes_on_the_results": {"notes": ["Relaxed Cs₂SO₄: space group Pnma, 28 atoms in the primitive cell, 19.87 Å³ per atom, 4.32 g/cm³", "Neighbours: Cs1 has 9 O at 3.04 to 3.36 Å. Cs2 has 11 O at 3.16 to 3.61 Å [2 more O at 4.27 Å]. S has 4 O (1 at 1.48 and 3 at 1.49 Å). O1 has 1 S at 1.49 Å and 5 Cs at 3.04 to 3.44 Å. O2 has 1 S at 1.48 Å and 5 Cs at 3.17 to 3.61 Å. O3 has 1 S at 1.49 Å and 5 Cs at 3.06 to 3.31 Å. The shortest Cs–S distance is 3.55 Å.", "Formation energy: −2.087 eV per atom, from bcc Cs (space group Im-3m), orthorhombic S₈ (space group Fddd) and O₂ molecules.", "Magnetism: no moments survive from a start with parallel spins.", "Band gap (r²SCAN+D3): 6.17 eV, indirect, from a point near k = (0, 0.25, 0) to Γ. At their nearest, the two edges' k-points lie 0.25 Å⁻¹ apart. The least direct gap is 6.19 eV, at Γ. Here k is in the reciprocal axes of the conventional cell."]}, "run_times": {"this_calculation": ["r²SCAN+D3 single point (28 atoms, 24 k-points, spin-polarised): 89 s on 4 vCPUs (AMD EPYC).", "r²SCAN+D3 single point (28 atoms, 72 k-points): 7 s on 16 vCPUs (AMD EPYC).", "r²SCAN+D3 relaxation (28 atoms, 24 k-points, 7 steps): 54 s on 16 vCPUs (Intel Xeon).", "r²SCAN+D3 single point with band energies, 2 runs (28 atoms, 24 k-points): 8 s (bands at 11 k-points) and 13 s (bands at 43 k-points) on 16 vCPUs (AMD EPYC).", "s-dftd3, D3 dispersion energies at several volumes (28 atoms): 1 s on 4 vCPUs (AMD EPYC).", "Together these used 28 vCPU-minutes."]}}